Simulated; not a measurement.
{"formula": "Y6BeBr10", "space_group": "P-1", "property": "band gap", "method": {"name": "HSE06, without phonons or spin–orbit coupling", "program": "dft", "known_error": "In our tests HSE06 left no gap in two magnets that are measured to have one of about 1 eV or more."}, "notes": ["The calculation keeps the crystal's symmetry, so it could miss a gap that needs orbitals or charges to order, or atoms to pair.", "The remaining notes are on the crystal's structure and ground state.", "Without a U, r²SCAN+rVV10 can turn an insulating oxide or halide with moments into a metal.", "r²SCAN+rVV10 can give a metal moments that are too large, or that the real one lacks, and can choose the wrong order."], "caution": "Some of these results are doubtful; see the notes after them.", "values": {"band_gap_eV": 0.0}, "structure": {"cell": {"a": 7.033, "b": 8.92, "c": 8.951, "alpha": 108, "beta": 97.11, "gamma": 105.41}, "sites": [["Y", "2i", 0.0273, 0.6959, 0.9058], ["Y", "2i", 0.122, 0.0399, 0.7447], ["Y", "2i", 0.3746, 0.1375, 0.1776], ["Be", "1a", 0, 0, 0], ["Br", "2i", 0.0891, 0.3686, 0.8155], ["Br", "2i", 0.197, 0.7259, 0.6339], ["Br", "2i", 0.2734, 0.0882, 0.4635], ["Br", "2i", 0.3705, 0.4655, 0.275], ["Br", "2i", 0.4495, 0.8126, 0.0926]], "relaxed_in": "r²SCAN+rVV10", "starting_structure": "a guess, made by putting other elements into another crystal's structure, and relaxing or resizing it with learned potentials"}, "ground_state": {"method": "r²SCAN+rVV10", "program": "dft", "energy_above_hull_meV_per_atom": 11, "band_gap_eV": 0.0, "magnetic_order": "ferromagnetic", "kind_of_order_is_decided_in_this_method": false}, "notes_on_the_results": {"notes": ["Neither spin has a gap at the Fermi level in HSE06.", "HSE06's run for the gap ends with other moments than the ground state's: the net moment per formula unit goes from 0.82 to 0.50 μB."]}, "run_times": {"this_property": ["HSE06 single point with band energies (17 atoms, 36 k-points, bands at 12 k-points, spin-polarised): 2.4 min on 32 vCPUs (Intel Xeon)."]}}